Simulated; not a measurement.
{"formula": "Cd3BeTe4", "space_group": "P-43m", "property": "point defect", "of": {"defect": "interstitial H"}, "method": {"name": "r²SCAN+rVV10 supercell at one k-point, searched from several starting structures in PBEsol, corrected for its size, and set against HSE06's band edges", "program": "VASP 6.6.1, with our DFT code for the band edges and the permittivity, and pydefect 0.10.1 for the correction", "known_error": "Hydrogen's levels were 0.07 eV from measured ones on average in eight semiconductors; formation energies were 0.5 eV off for Schottky and Frenkel pairs, nearly all in halides, and a like calculation of neutral oxygen vacancies was 0.8 eV off."}, "notes": ["Charges from +1 to −1 were calculated, in a supercell of 48 atoms whose images lie 10.9 Å apart. There, at one mean-value k-point, away from Γ, VASP relaxed ten defect structures with PBEsol, and then, with r²SCAN+rVV10, the best at each charge that the defect held. A relaxation stops, often at its first step in the second functional, once it is predicted to gain under 4 meV more in the first or 8 meV in the second, and that gain is counted. One that runs out of steps may have up to 50 meV left. The size correction (after Kumagai and Oba) uses a static permittivity of 10.2.", "H₂ is taken as no richer than at 1000 K and 1 bar, and all else is at 0 K.", "Only its likeliest places were calculated, so a lower one may have been missed. Only the nearest neighbours are listed, so longer bonds may be left out.", "The remaining notes are on the crystal's structure and ground state.", "The gap in r²SCAN+rVV10 is typically 20 to 30% too narrow, by our tests.", "With spin–orbit coupling a gap in r²SCAN+rVV10 is usually too narrow, so it needn't be nearer the real one than the gap without."], "structure": {"cell": {"a": 6.294}, "sites": [["Cd", "3c", 0, 0.5, 0.5], ["Be", "1a", 0, 0, 0], ["Te", "4e", 0.2278, 0.2278, 0.2278]], "relaxed_in": "r²SCAN+rVV10", "starting_structure": "a calculated one, made by putting other elements into a structure from the Materials Project or the Crystallography Open Database and relaxing it with the learned potential PET-OMat"}, "values": {"host_band_gap_eV": 2.1, "stable_charges": [1, -1], "transition_levels": [{"charges": "+1/-1", "above_valence_band_eV": 0.87, "below_conduction_band_eV": 1.23}], "formation_energy_with_fermi_level_at_valence_band_top_eV": {"+1": 1.08, "-1": 2.82}, "formation_energy_with_fermi_level_in_mid_gap_eV": 1.77, "growth_for_these_energies": {"favours_the_defect": "most", "chemical_potentials_from_elements_at_0_K_eV": {"H": -0.71}, "in_equilibrium_with": ["H₂ gas at 1000 K and 1 bar"]}}, "ground_state": {"method": "r²SCAN+rVV10", "program": "our DFT code", "energy_above_hull_meV_per_atom": 30, "magnetic_order": "none"}, "notes_on_the_results": {"notes": ["Aligned by the mean electrostatic potential, HSE06's valence-band top lies 0.22 eV below r²SCAN+rVV10's, and its conduction-band bottom 0.16 eV above r²SCAN+rVV10's, whose gap is 1.71 eV with the supercell's settings. These values leave out spin–orbit coupling, which narrows the ground state's gap by 0.26 eV. Unless it is said below, a deep level stays put while those edges move, so its depth changes by that edge's shift.", "The level (+1/−1) takes more than one electron at once (negative U), and there the charge 0 lies 0.24 eV higher with its hole self-trapped (and its self-interaction taken out).", "At a charge of +1, it has 1 Te at 1.70 Å. At a charge of −1, it has 1 Be at 1.40 Å, and one Be atom has moved 1.4 Å towards it.", "The following capture's numbers are only for information, and aren't settled, since one of its two states is never stable. At a charge of 0 the defect can capture an electron from the conduction-band bottom, which frees 1.47 eV. The atoms then rearrange, by 11.5 amu^½ Å in mass-weighted distance, and give 1.49 eV to phonons, which is more than that, so it gives off no light. Of that relaxation, 0.09 eV is the correction for the cell's size, mostly for the ions' polarisation beyond it. The motion and its forces are only those within the cell. An atom moves by 1.5 Å or more, so that distance is too long if a like site lies nearer. By the forces that set off that motion, the phonons' mean energy is 75 meV, and so the Huang–Rhys factor is 20. The two states' parabolas cross 0.00 eV up, which is the classical barrier to capture without light. Any error in HSE06's gap passes into these energies. This capture is at the level (0/−1), 0.62 eV above the valence-band top and 1.47 eV below the conduction-band bottom. That isn't among the levels above, since the state at a charge of 0 misses being stable by 0.24 eV where it comes nearest. In that state the hole traps itself. 43% of its orbital is on one Te, with 19% on one Be and 13% on one H nearby. The Te's bond to Be, of 2.48 Å, lengthens by 1.07 Å, and its 3 bonds to Cd, of 2.79 Å, shorten by between 0.00 and 0.03 Å. The Te moves 0.88 Å relative to those neighbours. Farther out, one H at 3.11 Å moves most, by 2.60 Å.", "With the Fermi level at the valence-band top, the formation energy is 2.19 eV at a charge of 0. By these runs that charge is never stable."]}, "run_times": {"this_property": ["Our DFT code, r²SCAN single point, 2 runs (8 atoms): 6 s (54 k-points) and 12 s (256 k-points) on 4 vCPUs (AMD EPYC).", "Our DFT code, r²SCAN single point with band energies, 2 runs (8 atoms, 54 k-points): 6 s (bands at 8 k-points) and 7 s (bands at 19 k-points) on 4 vCPUs (AMD EPYC).", "Our DFT code, HSE06 single point with band energies (8 atoms, 54 k-points, bands at 2 k-points): 37 s on 16 vCPUs (AMD EPYC).", "Our DFT code, r²SCAN single point with band energies (8 atoms, 5×5×5 k-mesh, bands at 4 k-points): 9 s on 4 vCPUs (AMD EPYC).", "Our DFT code, r²SCAN DFPT Γ-point phonons, permittivity and Born charges with their ground state (8 atoms, 54 k-points, 6×6×6 k-mesh for the density and further k-points of its own for the field's response): 1.8 min on 4 vCPUs (AMD EPYC).", "pydefect, finite-size charge corrections, 13 runs: 2 to 4 s each on 4 vCPUs (AMD EPYC), summing to 39 s.", "Its runs, timed or not, include those on the perfect crystal, and any on an element, but not those behind its hull of competing phases."]}}